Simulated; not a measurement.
{"formula": "TiNiRuGa", "space_group": "F-43m", "property": "optical response and colour of a metal", "method": {"name": "r²SCAN", "program": "dft", "known_error": "In our tests on 21 metals, its reflectance near 633 nm missed the measured one by 4 percentage points in the median, but by 19 to 28 in copper, TiN and AuAl₂, and in an earlier test by 38 in VN."}, "notes": ["The spectrum is that of independent particles, without local fields or spin–orbit coupling. The free electrons' damping isn't calculated, but taken as 0.1 eV. The transitions between bands are smeared by 0.1 eV, and their lifetimes, which would smooth peaks and dips, are left out.", "A reflectance is a flat surface's at normal incidence, and the colour is that of its mirror reflection in daylight. They and ε are means over polarisations. The film is free-standing and has that mean ε, and the sunlight is AM1.5G. The sphere is far smaller than the wavelength, and a value for a range is a mean over photon energy.", "These are the figures of the magnetic order that is given, and can change much with that order. The plasma energy and colour can be far off if the moments are false.", "The lowest plasmon is taken as the first energy at which ε₁ rises through zero with an ε₂ under 2, or under 5 if that zero is sharp. The strongest peak of energy loss can lie far higher. Over 8 eV ε₁ often grazes zero, so the plasmon can be many eV wide, and another zero could have counted. Its energy hasn't been tested against measurement."], "caution": "The crystal's structure or ground state is in some doubt; see the notes after the results.", "structure": {"cell": {"a": 5.968}, "sites": [["Ti", "4a", 0, 0, 0], ["Ni", "4c", 0.25, 0.25, 0.25], ["Ru", "4d", 0.75, 0.75, 0.75], ["Ga", "4b", 0.5, 0.5, 0.5]], "relaxed_in": "r²SCAN", "starting_structure": "a calculated one from the Open Quantum Materials Database"}, "values": {"unscreened_plasma_energy_of_free_electrons_eV": 3.58, "lowest_plasmon_eV": 16.07, "interband_onset_eV": null, "reflectance_percent": {"450 nm": 53, "550 nm": 50, "633 nm": 49, "650 nm": 50}, "permittivity_at_633_nm": {"ε1": 12, "ε2": 20}, "interband_ε2": {"0.5 eV": 42, "0.75 eV": 21, "1 eV": 8.6, "1.25 eV": 18, "1.5 eV": 24, "2 eV": 20, "3 eV": 23, "5 eV": 11}, "colour_CIELAB": {"L*": 76, "a*": 1, "b*": -3, "C*": 3}, "sunlight_absorbed_by_an_opaque_piece_percent": 48, "daylight_through_a_10_nm_film_percent": 20, "absorption_of_a_small_sphere_in_water_um2_per_um3": {"400 to 700 nm": 8.4, "700 to 1350 nm": 3.7}, "mean_interband_ε2_from_800_to_2500_nm": 21}, "ground_state": {"method": "r²SCAN", "program": "dft", "energy_above_hull_meV_per_atom": 38, "magnetic_order": "ferromagnetic"}, "notes_on_the_results": {"notes": ["The mean ε₁ first rises through zero at 0.89 eV, but with an ε₂ of 12 that is too damped to count as a plasmon. The lowest zero that is sharp, or has little loss, is the plasmon at 16.07 eV.", "Up to 8 eV, the mean ε₂ of the transitions between bands has local peaks of 25 at 1.6 eV, 27 at 2.8 eV and 28 at 3.6 eV. It is already over 1 at 0.3 eV, the lowest energy that is looked at, so no onset is given. A clear window, in which it stays under 1 just above the plasmon, is looked for only where the plasmon lies under 5 eV.", "Between 0.5 and 5 eV, a small sphere of it in water absorbs with its most prominent peak at 0.88 eV, where its cross-section for each volume is 7.4 μm² per μm³ and ε is −0.84 + 12i. By 5 eV that cross-section has risen further, to 46. The sphere's plasmon needs ε₁ near −3.5 and a small ε₂.", "The remaining notes are on the crystal's structure and ground state.", "DFT often gives a metal weak moments that the real one lacks, so this one's may not be real."]}, "run_times": {"this_property": ["r²SCAN single point with independent-particle optics (4 atoms, 16×16×16 k-mesh, 64 bands, k·p interpolation between the k-points, spin-polarised): 84 s on 4 vCPUs (AMD EPYC)."]}}